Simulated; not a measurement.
{"material": "amorphous La₀.₆Zr₀.₄O₁.₇ on GaN", "family": "amorphous insulators on GaN and silicon carbide", "design": {"channel": "GaN", "host": "La", "guest": "Zr", "share": 0.4, "nitrogen": 0}, "what": "one cell of amorphous La₀.₆Zr₀.₄O₁.₇", "formula": "La22Zr15O63", "method": "Quenched from the melt with the learned potential PET-MAD, which also gave the vibrations, and relaxed with its cell in r²SCAN (our DFT code). The gap with vibrations is from one snapshot, so its difference from the gap at rest is noisy. A gap is at Γ. It passes over one filled level for every 20 anions, and up to as many empty ones that are spread over fewer than ten atoms. The optical permittivity is from r²SCAN in VASP.", "check_against_measurements": {"summary": "Barriers for holes were compared with 18 photoemission values from three groups, mostly of simple oxides on GaN. A change of insulator within one group's values was 0.63 eV off, against 1.03 eV for predicting no change, but among the metal oxides alone it was hardly better than predicting no change. Barriers for electrons failed the same check (1.6 eV off, no better than no change), and oxynitrides, the interface's own dipole and the other properties are unchecked.", "properties": {"barrier for holes": {"bar": "missed, with an error in a change of 0.63 eV, where 0.5 was allowed and predicting no change gives 1.03", "least_change_taken_as_resolved": "0.65 eV"}}, "failed": {"barrier for electrons": "an error in a change of 1.63 eV, against a bar of 0.50 and 1.60 for predicting no change"}}, "known_limit": "Against 12 measured cases on GaN and SiC, ten of this method's conduction edges were within about 0.8 eV, as often high as low. MgO's was about 3 eV too low, and that of an oxide of Al and Ti 1.5 eV too high. So a change in the barrier for electrons between insulators was no better than predicting none.", "caveats": ["By our own rule, a cell is partly crystallised if its cations' strongest Bragg peak is over half a perfect crystal's. Glassy ones have 0.15 to 0.4 of it, and some lie between.", "The hybrid's gaps of these glasses can miss those of real films by about 2 eV either way. Silica's is 9.9 eV against a measured 8.9 (Afanas'ev and Stesmans, 2000), and MgO's barriers on GaN are 2.3 eV for holes and 0.1 for electrons, against a measured 1.2 and 2.8 (Supardan and colleagues, 2019)."], "quench_ps": 13.8, "partly_crystallised": false, "density_g_cm3": 5.628, "optical_permittivity_zz": 4.161, "gap_ev": {"r2scan": 4.139, "hse06": 5.177, "dielectric_dependent_pbe0": 5.841, "dielectric_dependent_pbe0_with_vibrations": 5.608}, "cations": {"La": {"anions_around": 6.818, "median_bond_angstrom": 2.491}, "Zr": {"anions_around": 6.067, "median_bond_angstrom": 2.107}}, "largest_force_left_ev_angstrom": 0.023, "structure_from_learned_potential": {"lattice_angstrom": [[11.706, 0.0, 0.0], [0.0, 11.706, 0.0], [0.0, 0.0, 11.706]], "sites_fractional": [["La", 0.2542, 0.3803, 0.9545], ["O", 0.2428, 0.7379, 0.1985], ["O", 0.7048, 0.3328, 0.9624], ["Zr", 0.8104, 0.4631, 0.5799], ["La", 0.1188, 0.6318, 0.4186], ["Zr", 0.1911, 0.3309, 0.3052], ["Zr", 0.3363, 0.8524, 0.3366], ["La", 0.3531, 0.0866, 0.1282], ["O", 0.2063, 0.1975, 0.1977], ["O", 0.9592, 0.9349, 0.2759], ["O", 0.6867, 0.6186, 0.1858], ["La", 0.2459, 0.6355, 0.7905], ["O", 0.4724, 0.394, 0.8834], ["O", 0.8401, 0.1696, 0.6164], ["O", 0.4333, 0.8985, 0.0875], ["Zr", 0.9951, 0.7149, 0.6708], ["La", 0.6178, 0.8069, 0.1855], ["O", 0.232, 0.4364, 0.7662], ["La", 0.0475, 0.5599, 0.0822], ["Zr", 0.7592, 0.7496, 0.5563], ["O", 0.1587, 0.7065, 0.6083], ["O", 0.2215, 0.2157, 0.4577], ["O", 0.0595, 0.3997, 0.9697], ["O", 0.4804, 0.9394, 0.7462], ["Zr", 0.3911, 0.1741, 0.4607], ["La", 0.4066, 0.133, 0.7591], ["O", 0.1983, 0.4623, 0.1958], ["O", 0.2307, 0.0462, 0.769], ["Zr", 0.8786, 0.2975, 0.268], ["La", 0.2795, 0.4259, 0.5732], ["La", 0.9025, 0.4309, 0.8547], ["O", 0.4192, 0.55, 0.6486], ["Zr", 0.6829, 0.114, 0.2257], ["O", 0.0245, 0.7897, 0.038], ["La", 0.12, 0.0613, 0.3315], ["La", 0.3796, 0.5581, 0.2219], ["O", 0.5301, 0.4939, 0.3481], ["La", 0.5549, 0.419, 0.7089], ["O", 0.9167, 0.6174, 0.5412], ["O", 0.5357, 0.1885, 0.1528], ["La", 0.4935, 0.6433, 0.4854], ["O", 0.3608, 0.2046, 0.9665], ["O", 0.6821, 0.01, 0.0829], ["O", 0.7376, 0.4917, 0.7388], ["O", 0.7159, 0.9457, 0.5427], ["Zr", 0.5387, 0.341, 0.28], ["La", 0.6438, 0.551, 0.0144], ["O", 0.3436, 0.0262, 0.3298], ["O", 0.8363, 0.1697, 0.1518], ["O", 0.4126, 0.2824, 0.6006], ["O", 0.003, 0.6742, 0.2582], ["O", 0.913, 0.8513, 0.527], ["Zr", 0.5417, 0.2765, 0.9901], ["O", 0.0457, 0.8714, 0.7447], ["O", 0.764, 0.9537, 0.8537], ["Zr", 0.6979, 0.1813, 0.5205], ["La", 0.5821, 0.9247, 0.9169], ["O", 0.7617, 0.7724, 0.3728], ["O", 0.3069, 0.5876, 0.4166], ["O", 0.5017, 0.4113, 0.1215], ["O", 0.3983, 0.8401, 0.4957], ["O", 0.3676, 0.3229, 0.3355], ["O", 0.6745, 0.7567, 0.9857], ["O", 0.5757, 0.1356, 0.8933], ["O", 0.7011, 0.5883, 0.5059], ["O", 0.1247, 0.4286, 0.4451], ["La", 0.0119, 0.2554, 0.5389], ["O", 0.4637, 0.6627, 0.0594], ["La", 0.7984, 0.1291, 0.9573], ["La", 0.8824, 0.99, 0.6906], ["O", 0.1768, 0.9564, 0.1321], ["La", 0.8147, 0.579, 0.3178], ["O", 0.9184, 0.443, 0.1985], ["La", 0.1974, 0.9336, 0.606], ["O", 0.5796, 0.1083, 0.6162], ["O", 0.8648, 0.3809, 0.4314], ["O", 0.4641, 0.7423, 0.2954], ["Zr", 0.3281, 0.7622, 0.0438], ["O", 0.8506, 0.5766, 0.9781], ["O", 0.2458, 0.592, 0.9861], ["Zr", 0.0732, 0.827, 0.1959], ["O", 0.1687, 0.8517, 0.3794], ["O", 0.0292, 0.2405, 0.3329], ["O", 0.372, 0.0448, 0.5695], ["O", 0.6698, 0.9615, 0.304], ["O", 0.8008, 0.1219, 0.3803], ["O", 0.5944, 0.7728, 0.6047], ["O", 0.828, 0.7603, 0.7179], ["La", 0.1218, 0.9679, 0.912], ["O", 0.5557, 0.1848, 0.3864], ["O", 0.0583, 0.0526, 0.5323], ["La", 0.8566, 0.7662, 0.9189], ["O", 0.9467, 0.3976, 0.6637], ["O", 0.0268, 0.6245, 0.8077], ["O", 0.2727, 0.8131, 0.8926], ["Zr", 0.5311, 0.9359, 0.5882], ["O", 0.9664, 0.078, 0.8711], ["O", 0.7048, 0.309, 0.2682], ["Zr", 0.8253, 0.9368, 0.3926], ["O", 0.6729, 0.3444, 0.5635]]}, "structure_after_r2scan": {"lattice_angstrom": [[11.459, -0.086, 0.111], [-0.086, 11.887, -0.213], [0.111, -0.213, 11.771]], "sites_fractional": [["La", 0.2591, 0.3885, 0.9541], ["O", 0.237, 0.7344, 0.1985], ["O", 0.7196, 0.319, 0.9589], ["Zr", 0.8159, 0.4638, 0.5934], ["La", 0.1113, 0.6193, 0.4063], ["Zr", 0.1959, 0.3304, 0.3068], ["Zr", 0.3443, 0.8631, 0.3113], ["La", 0.3566, 0.087, 0.1227], ["O", 0.2162, 0.1975, 0.1986], ["O", 0.955, 0.9342, 0.281], ["O", 0.6889, 0.6215, 0.1696], ["La", 0.2354, 0.6387, 0.7859], ["O", 0.4941, 0.3989, 0.8829], ["O", 0.8358, 0.1658, 0.6237], ["O", 0.4169, 0.8886, 0.1306], ["Zr", 0.9942, 0.7197, 0.6549], ["La", 0.6161, 0.8022, 0.1757], ["O", 0.2383, 0.4395, 0.7703], ["La", 0.0384, 0.5536, 0.0951], ["Zr", 0.7481, 0.7463, 0.5611], ["O", 0.16, 0.7079, 0.5943], ["O", 0.2281, 0.2196, 0.4588], ["O", 0.0603, 0.3975, 0.9735], ["O", 0.4867, 0.9565, 0.7356], ["Zr", 0.4033, 0.177, 0.463], ["La", 0.4085, 0.139, 0.7563], ["O", 0.2009, 0.4583, 0.1976], ["O", 0.2372, 0.0427, 0.7755], ["Zr", 0.8786, 0.2946, 0.2813], ["La", 0.2764, 0.426, 0.5703], ["La", 0.8978, 0.4089, 0.8624], ["O", 0.4022, 0.5697, 0.6479], ["Zr", 0.6746, 0.0997, 0.2343], ["O", 0.024, 0.7916, 0.0379], ["La", 0.1262, 0.0624, 0.3322], ["La", 0.3842, 0.5578, 0.2202], ["O", 0.5441, 0.5062, 0.3396], ["La", 0.5474, 0.4466, 0.7037], ["O", 0.9179, 0.6056, 0.536], ["O", 0.5466, 0.1951, 0.149], ["La", 0.4787, 0.6557, 0.4826], ["O", 0.3671, 0.2141, 0.9639], ["O", 0.6706, 0.9964, 0.0899], ["O", 0.7434, 0.4964, 0.752], ["O", 0.7189, 0.94, 0.5496], ["Zr", 0.543, 0.3462, 0.2735], ["La", 0.6419, 0.5492, 0.9993], ["O", 0.356, 0.0393, 0.3249], ["O", 0.8208, 0.1733, 0.1622], ["O", 0.4148, 0.2908, 0.6035], ["O", 0.9995, 0.681, 0.2572], ["O", 0.9145, 0.8409, 0.5265], ["Zr", 0.5473, 0.2748, 0.9866], ["O", 0.0476, 0.8728, 0.7411], ["O", 0.7672, 0.9466, 0.8558], ["Zr", 0.7101, 0.1985, 0.5165], ["La", 0.5841, 0.9133, 0.9002], ["O", 0.7496, 0.7627, 0.3809], ["O", 0.3044, 0.5743, 0.4129], ["O", 0.503, 0.4104, 0.1162], ["O", 0.4025, 0.8538, 0.4783], ["O", 0.374, 0.3335, 0.3431], ["O", 0.673, 0.7487, 0.969], ["O", 0.5789, 0.1253, 0.8995], ["O", 0.688, 0.5829, 0.5282], ["O", 0.1192, 0.4243, 0.4468], ["La", 0.0164, 0.2497, 0.5447], ["O", 0.4657, 0.6641, 0.0547], ["La", 0.7953, 0.1193, 0.9679], ["La", 0.8847, 0.9897, 0.6905], ["O", 0.1771, 0.9591, 0.1363], ["La", 0.7683, 0.5585, 0.3213], ["O", 0.9326, 0.4431, 0.2329], ["La", 0.2003, 0.9317, 0.5969], ["O", 0.5694, 0.1153, 0.5756], ["O", 0.8541, 0.3415, 0.4566], ["O", 0.4631, 0.7357, 0.2943], ["Zr", 0.3224, 0.752, 0.0431], ["O", 0.8583, 0.5651, 0.9802], ["O", 0.241, 0.5966, 0.9865], ["Zr", 0.0695, 0.8274, 0.1982], ["O", 0.1769, 0.8657, 0.3714], ["O", 0.0335, 0.2369, 0.3344], ["O", 0.3626, 0.0525, 0.5673], ["O", 0.6606, 0.9516, 0.3127], ["O", 0.7972, 0.1168, 0.3782], ["O", 0.5826, 0.7798, 0.6089], ["O", 0.8239, 0.7574, 0.7151], ["La", 0.1227, 0.9678, 0.9098], ["O", 0.5685, 0.1988, 0.3719], ["O", 0.0579, 0.0513, 0.5375], ["La", 0.8659, 0.7502, 0.9107], ["O", 0.9503, 0.3945, 0.6708], ["O", 0.025, 0.6376, 0.7934], ["O", 0.2881, 0.813, 0.8942], ["Zr", 0.5296, 0.9421, 0.5749], ["O", 0.9672, 0.0805, 0.8738], ["O", 0.7149, 0.3584, 0.2757], ["Zr", 0.819, 0.9254, 0.3969], ["O", 0.67, 0.3512, 0.5827]]}, "run_times": ["r²SCAN and HSE06 on the channel's crystal in our DFT code (4 atoms): 11 s on 16 vCPUs (Intel Xeon).", "melt, quench and vibrations of the glass with PET-MAD, 6 runs (100 atoms): 2,197 to 2,716 s each on 4 vCPUs (AMD EPYC).", "r²SCAN relaxation of the glass in our DFT code, 6 runs (100 atoms): 167 to 1,066 s each on 16 vCPUs (AMD EPYC, Intel Xeon).", "levels of the glass in our DFT code, once with HSE06 and twice with dielectric-dependent PBE0, 6 runs (100 atoms): 274 to 711 s each on 16 vCPUs (AMD EPYC, Intel Xeon).", "melt and quench of the insulator on the channel with PET-MAD, 10 runs (277 atoms): 741 to 1,752 s each on 16 vCPUs (AMD EPYC, Intel Xeon).", "r²SCAN relaxation of the stack in our DFT code, 10 runs (367 atoms): 676 to 1,892 s each on 16 vCPUs (Intel Xeon)."]}